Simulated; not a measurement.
{"what": "The passage of one Ta atom through monolayer 1T-PtSe₂ with no defect.", "series": ["Metals through monolayer 1T-PtSe₂ with no defect (the metal changes)", "Ta through openings in monolayer 1T-PtSe₂ (the opening changes)", "Ta through sheets with no defect (the sheet changes)"], "method": "Plane-wave PAW DFT in our DFT code, with a smooth cutoff about 570 eV, Gaussian smearing of 0.01 eV, a dipole correction and a search for lower electronic states at each minimum and top. Structures, and every value that names no other method, are from r²SCAN+rVV10 on Γ alone, at its own lattice constant. The values of HSE06+rVV10, rev-vdW-DF2, RPBE are single points at those structures, and not their own minima or saddles. HSE06's rVV10 has our DFT code's own fitted damping. RPBE has no dispersion. Each value under energies includes the change that r²SCAN+rVV10 gave on a Γ-centred 3×3 k-mesh. The periodic cell is neutral, with one guest, and the sheet free-standing, with no substrate, metal film or field. Energies are static, with no zero-point or thermal terms, and with collinear spin and no spin–orbit coupling.", "search": "The learned potential PET-MAD-S 1.6 proposed the structures: it dropped the atom on up to ten spots of each face (or of one, where they're alike) and put it at 16 random places in the sheet, all within 2.4 Å of the cell's middle, and relaxed 3 ways through, of which 1 had its minima relaxed in DFT. The minima and tops given here were then relaxed in r²SCAN+rVV10, with every atom free and the cell fixed, the tops by a climbing elastic band. The atom was also dropped on any of the usual sites that those lacked in r²SCAN+rVV10 itself. The path is the lowest over all those hops, which may be joined through copies by symmetry. Hops that looked far lower than the highest weren't climbed. No search was made for a path on which one of the sheet's atoms goes on in the guest's place, so a lower route may exist.", "lab_check": "The barriers are unchecked, as we found no measured one for a metal's passage through a known opening. Against related measurements, mostly on supported sheets or bulk crystals, r²SCAN+rVV10 missed two of our marks. Taking a top under the free atom's energy plus 0.3 eV as passable, it gave 4 of 5 reported outcomes (3 of them inferred with DFT's help), but not the only one that was blocked, Au at bilayer silica. For K on graphene it gave a binding 46% (0.46 eV) stronger, and a height just over 7% lower, than those on graphite, against marks of 25% and 7%. It met our marks on 6 bond lengths in graphene's holes (1.2% off on average; 4 are EXAFS fits of N-doped carbon powders) and on adatoms' sites and magnetism (5 of 6 right, but not Co's site).", "known_errors": "The search can miss a lower path or minimum. A second one, with other random starts and twice the effort, moved 5 of 58 random cases' barriers by over 0.1 eV: one down by 0.4 eV (53%), and four up by 8 to 14%. Another learned potential led DFT to a barrier over 0.1 eV lower in 2 of 27 (by 4 to 5%), and to such a deeper minimum in 1 of 28 (by 7% of its binding). Cells about twice as large moved 10 barriers by 0.05 eV on average (1.5% of their mean, but 45% of the smallest), and their binding energies by up to 7%, though the cases that depend most on the k-mesh weren't among them. In 4 cases VASP, on the same structures, differed by up to 0.02 eV in the barrier (at most 8%) and up to 0.13 eV in the binding energy (29% of that one).", "definitions": "A minimum counts if the guest has pulled none of the sheet's atoms from its place, or else only where no other was found. A landing is the lowest such one that an atom dropped from that side relaxed into, which can lie within the sheet, or at which the proposed paths stopped at over 1.8 Å from the middle on that side, if the way from there has the same top. A barrier is the path's top over that landing, so it leaves out the energy to get away again afterwards. The binding energy is the free atom's and the empty sheet's, less that of the deepest minimum that counts, which needn't lie on the path. A height is over the sheet's middle plane, as that lies about the atom. The solid metal is bcc Ta.", "doubts": ["Some of these results are doubtful; see the notes after them."], "empty_sheet": {"cell": "Pt16Se32", "unstrained_lattice_constant_A": 3.684, "faces_are_alike": true, "widest_straight_channel_radius_to_the_nuclei_A": 1.22, "cell_moment_muB": {"r²SCAN+rVV10": 0.0, "HSE06+rVV10": 0.0, "rev-vdW-DF2": 0.0, "RPBE": 0.0}, "highest_filled_and_lowest_empty_level_from_the_upper_vacuum_eV": {"r²SCAN+rVV10": [-5.87, -4.3], "HSE06+rVV10": [-6.06, -4.14]}}, "free_atom_moment_muB": {"r²SCAN+rVV10": 3.0, "HSE06+rVV10": 3.0, "rev-vdW-DF2": 3.0, "RPBE": 3.0}, "outcome": "In its deepest minimum the guest has taken the site of one Pt, which it has pushed 1.9 Å away. That minimum still counts, as that atom keeps at least half of its bonds.", "energies": {"barrier_from_above_eV": {"r²SCAN+rVV10": 1.25, "HSE06+rVV10": 1.35, "rev-vdW-DF2": 1.11, "RPBE": 1.22}, "binding_energy_eV": {"r²SCAN+rVV10": 7.39, "HSE06+rVV10": 7.23, "rev-vdW-DF2": 7.39, "RPBE": 6.65}, "top_over_the_free_atom_eV": {"r²SCAN+rVV10": -6.14, "HSE06+rVV10": -5.89, "rev-vdW-DF2": -6.28, "RPBE": -5.43}, "deepest_minimum_over_the_solid_metal_eV": {"r²SCAN+rVV10": 0.91}, "top_over_the_solid_metal_eV": {"r²SCAN+rVV10": 2.16}}, "rates": {"about": "log₁₀ of the passages a second of an atom at the upper landing, by Arrhenius's law with an assumed, and not calculated, attempt frequency of 10¹³ per second. It leaves out getting away on the far side, and the atom's leaving by easier ways.", "at_100_C": {"r²SCAN+rVV10": -3.9, "HSE06+rVV10": -5.2, "rev-vdW-DF2": -2.0, "RPBE": -3.5, "spread_in_decades": 3.2}, "at_400_C": {"r²SCAN+rVV10": 3.6, "HSE06+rVV10": 2.9, "rev-vdW-DF2": 4.7, "RPBE": 3.9, "spread_in_decades": 1.8}}, "landing_from_above": {"height_A": 0.32, "nearest_neighbours_A": {"Se": [2.44, 2.44, 2.5, 2.71], "Pt": [2.48, 3.21, 3.21]}, "guest_hirshfeld_moment_muB": 0.16, "guest_bader_charge_e": 1.88, "sheet_bonds_opened": ["Pt–Se from 2.51 to 4.35 Å", "Pt–Se from 2.51 to 3.05 Å", "Pt–Se from 2.51 to 3.31 Å", "Pt–Se from 2.51 to 4.35 Å"], "largest_move_of_a_sheet_atom_A": 1.94, "cell_moment_muB": {"r²SCAN+rVV10": 1.0, "HSE06+rVV10": 1.0, "rev-vdW-DF2": 1.0, "RPBE": 1.0}, "about_the_moments": "On the finer k-mesh r²SCAN+rVV10 gives the cell 0.56 μB, so these moments, and the splitting of any levels, come partly from the coarser one.", "highest_filled_and_lowest_empty_level_from_the_upper_vacuum_eV": {"r²SCAN+rVV10": [-4.97, -4.65], "HSE06+rVV10": [-5.12, -4.49]}}, "top_of_the_path": {"height_A": -0.02, "nearest_neighbours_A": {"Se": [2.42, 2.46, 2.49, 2.75], "Pt": [2.46, 2.94, 3.13]}, "guest_hirshfeld_moment_muB": 0.27, "guest_bader_charge_e": 1.81, "sheet_bonds_opened": ["Pt–Se from 2.51 to 4.58 Å", "Pt–Se from 2.51 to 3.80 Å", "Pt–Se from 2.51 to 4.14 Å", "Pt–Se from 2.51 to 3.41 Å"], "sheet_bonds_made": ["Pt–Pt from 3.68 to 2.60 Å", "Pt–Pt from 3.68 to 2.69 Å"], "largest_move_of_a_sheet_atom_A": 1.64, "cell_moment_muB": {"r²SCAN+rVV10": 1.0, "HSE06+rVV10": 1.0, "rev-vdW-DF2": 1.0, "RPBE": 1.0}, "highest_filled_and_lowest_empty_level_from_the_upper_vacuum_eV": {"r²SCAN+rVV10": [-5.0, -4.75], "HSE06+rVV10": [-5.15, -4.61]}, "energy_of_bending_the_sheet_alone_eV": 5.4}, "path": {"about": "From above to below, in r²SCAN+rVV10, without the finer mesh. Energies count from the landing from above, and the images' include the smearing's entropy.", "steps": [{"minimum_eV": 0.0, "height_A": 0.32, "nearest_neighbours_A": {"Se": [2.44, 2.44, 2.5, 2.71], "Pt": [2.48, 3.21, 3.21]}}, {"hop": "climbed", "images_height_A": [0.32, 0.24, 0.36, 0.11, -0.02, -0.42, -0.52, -0.31], "images_eV": [0.0, 0.48, 0.96, 0.27, 1.1, 0.66, 0.74, 0.0], "images_cell_moment_muB": [1.0, 1.0, 1.0, 1.0, 1.0, 1.0, 1.0, 1.0], "its_dips_relaxed": [{"minimum_eV": 0.09, "height_A": 0.07, "nearest_neighbours_A": {"Pt": [2.45], "Se": [2.54, 2.56, 2.6, 2.63, 2.73]}}, {"minimum_eV": 0.52, "height_A": -0.56, "nearest_neighbours_A": {"Se": [2.44, 2.44, 2.49, 2.7], "Pt": [2.51, 3.08, 3.24]}}]}, {"minimum_eV": 0.0, "height_A": -0.32, "nearest_neighbours_A": {"Se": [2.44, 2.44, 2.5, 2.71], "Pt": [2.48, 3.21, 3.21]}}]}, "structures": {"about": "Cartesian positions in Å, from r²SCAN+rVV10, of the guest and of 24 of the sheet's atoms about its way.", "cell": [[14.737, 0.0, 0.0], [-7.368, 12.763, 0.0], [0.0, 0.0, 17.0]], "empty": ["Pt -0.92 1.60 0.00", "Se 0.92 0.53 1.33", "Se -0.92 -0.53 -1.33", "Se -0.92 3.72 1.33", "Se -2.76 2.66 -1.33", "Pt 2.76 -4.79 0.00", "Pt 0.92 -1.60 0.00", "Se 2.76 -2.66 1.33", "Se 0.92 -3.72 -1.33", "Pt 2.76 1.60 0.00", "Se 4.61 0.53 1.33", "Se 2.76 -0.53 -1.32", "Pt 0.92 4.79 0.00", "Se 2.76 3.72 1.33", "Se 0.92 2.66 -1.33", "Pt 4.61 -1.60 0.00", "Se 4.61 2.66 -1.33", "Pt -4.61 1.60 0.00", "Se -2.76 0.53 1.33", "Se -4.61 -0.53 -1.33", "Pt -0.92 -4.79 0.00", "Pt -2.76 -1.60 0.00", "Se -0.92 -2.66 1.33", "Se -2.76 -3.72 -1.33"], "landing_from_above": ["Ta 0.43 -1.31 0.33", "Pt -0.92 1.58 0.11", "Se 0.97 0.69 1.61", "Se -1.09 -0.43 -1.44", "Se -0.92 3.73 1.42", "Se -2.72 2.64 -1.22", "Pt 2.70 -4.79 -0.04", "Pt 1.53 -1.95 -1.80", "Se 2.64 -2.59 1.25", "Se 0.84 -4.21 -1.66", "Pt 2.78 1.65 0.00", "Se 4.60 0.56 1.32", "Se 3.15 -0.21 -1.66", "Pt 0.90 4.80 0.07", "Se 2.74 3.73 1.40", "Se 0.89 2.68 -1.26", "Pt 4.58 -1.54 -0.04", "Se 4.65 2.74 -1.31", "Pt -4.60 1.59 0.07", "Se -2.77 0.53 1.46", "Se -4.57 -0.56 -1.22", "Pt -0.96 -4.83 0.00", "Pt -2.75 -1.59 0.11", "Se -1.04 -2.78 1.61", "Se -2.79 -3.70 -1.26"], "top_of_the_path": ["Ta 0.74 -0.74 -0.15", "Pt -0.92 1.67 0.03", "Se 0.87 0.89 1.68", "Se -1.07 -0.30 -1.69", "Se -0.91 3.76 1.40", "Se -2.75 2.68 -1.32", "Pt 2.94 -4.89 0.14", "Pt 1.09 -3.17 -0.45", "Se 2.81 -2.71 1.38", "Se -0.04 -3.61 -2.44", "Pt 2.75 1.65 0.08", "Se 4.61 0.55 1.38", "Se 2.87 -0.42 -1.40", "Pt 0.94 4.82 0.07", "Se 2.78 3.77 1.41", "Se 0.94 2.72 -1.30", "Pt 4.62 -1.58 0.04", "Se 4.58 2.66 -1.26", "Pt -4.61 1.62 -0.01", "Se -2.77 0.55 1.31", "Se -4.64 -0.51 -1.35", "Pt -1.00 -4.79 0.02", "Pt -2.74 -1.53 -0.09", "Se -0.85 -2.51 1.24", "Se -2.75 -3.70 -1.37"]}, "notes_on_the_results": {"doubts": ["The finer k-mesh moved r²SCAN+rVV10's binding energy from 7.74 to 7.39 eV, so it probably depends on the cell's size too. On that mesh the guest leaves a band partly filled, which at this coverage costs an energy that a lone atom wouldn't pay."]}, "run_times": ["relaxation with r²SCAN+rVV10 in our DFT code (3 atoms): 9 s on 8 vCPUs (AMD EPYC).", "starting structures, relaxed by the learned potential PET-MAD-S 1.6 (48 atoms): 30 s on 4 vCPUs (AMD EPYC).", "r²SCAN+rVV10 relaxations in our DFT code, with searches for lower electronic states, 12 runs (48 to 49 atoms): 60 to 985 s each on 16 vCPUs (AMD EPYC).", "a search for resting places and paths, by the learned potential PET-MAD-S 1.6 (49 atoms): 1,216 s on 8 vCPUs (AMD EPYC).", "r²SCAN+rVV10 climbing elastic band in our DFT code, with a search for lower electronic states at its top (49 atoms): 2,075 s on 16 vCPUs (AMD EPYC).", "single points in our DFT code, with searches for lower electronic states, by r²SCAN+rVV10, rev-vdW-DF2, RPBE, 4 runs (1 to 49 atoms): 94 to 1,350 s each on 16 vCPUs (AMD EPYC).", "HSE06+rVV10 single point in our DFT code, started from r²SCAN+rVV10's, with searches for lower electronic states, 3 runs (1 to 49 atoms): 23 to 35 s each on one H200.", "single points in our DFT code, with searches for lower electronic states, by r²SCAN+rVV10 (48 atoms): 736 s on 16 vCPUs (AMD EPYC).", "HSE06+rVV10 single point in our DFT code, started from r²SCAN+rVV10's, with searches for lower electronic states (48 atoms): 31 s on one H100.", "r²SCAN+rVV10 relaxation of the solid metal in our DFT code (1 atoms): 21 s on 8 vCPUs (AMD EPYC)."]}